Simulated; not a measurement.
{"formula": "Ba3SrAs2N", "space_group": "Immm", "property": "magnetic ground state among collinear orders", "method": {"name": "r²SCAN+rVV10", "program": "dft", "known_error": "On metals with no moment on V to Ni or in an f shell in our tests, it told rightly whether a magnet has a net moment or is an antiferromagnet in 4 of 7, gave moments to 7 of 18 that have no magnetic order, and made weak magnets' moments several times too large. Its competing phases and elements may have used any of our builds. Put on one zero, their energies agreed within 0.13 meV per atom in nine of ten, but about one magnetic run in fifty ended in another state."}, "notes": ["The moments are spins alone, and a site's is that within a sphere whose radius is about 0.4 of its atom's shortest bond.", "A label such as Ba1 counts that element's sites, in the structure's order."], "caution": "Some of these results are doubtful; see the notes after them.", "structure": {"cell": {"a": 4.939, "b": 5.127, "c": 17.211}, "sites": [["Ba", "2a", 0, 0, 0], ["Ba", "4j", 0.5, 0, 0.172], ["Sr", "2c", 0.5, 0.5, 0], ["As", "4j", 0.5, 0, 0.366], ["N", "2b", 0, 0.5, 0.5]], "relaxed_in": "r²SCAN+rVV10", "starting_structure": "a calculated one from the Alexandria database"}, "values": {"magnetic_order": "antiferromagnetic", "kind_of_order_is_decided_in_this_method": false, "net_moment_μB_per_formula_unit": 0.0, "site_moments_μB": {"Ba1": [0.03, -0.03, 0.0], "N": [0.22, -0.22]}, "list_of_orders": [{"order": "parallel spins (0.1 μB on N)", "energy_meV_per_magnetic_atom": 0}, {"order": "the ground state's order (spins opposed in half of the N–N pairs at 4.92 Å and half at 5.13 Å)", "energy_meV_per_magnetic_atom": 12.0}, {"order": "no moments", "energy_meV_per_magnetic_atom": 15.2}, {"order": "spins opposed in none of the N–N pairs at 4.92 Å and all at 5.13 Å", "energy_meV_per_magnetic_atom": 21}]}, "ground_state": {"method": "r²SCAN+rVV10", "program": "dft", "energy_above_hull_meV_per_atom": 70}, "notes_on_the_results": {"notes": ["By their coarse meshes of k-points, the list's energies can be several meV off.", "The magnetic order is undecided, since the lowest states are too close to rank with confidence. The values are for one of them. Spins are opposed in half of the N–N pairs at 4.94 Å and in half at 5.13 Å. The spins form (110) layers 3.6 Å apart, two up and two down. Only some starts reach its moments, and DFT often gives such a metal moments that the real one lacks, so this one's may not be real.", "This is the lowest state found from seven collinear starts. The list's distances and energies, per N, are from rougher runs with fewer k-points, on the structure relaxed from parallel spins. With the two compared states relaxed and with the full k-points, this state lies 2.8 meV per N below the state without moments."]}}